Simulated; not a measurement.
{"formula": "Ca3RhGa3Ge2", "space_group": "P-62m", "property": "Bader charges", "method": {"name": "r²SCAN, with Bader's analysis of the density", "program": "our DFT code", "known_error": "In our tests on over 100 crystals, our DFT code's and VASP's mean charges of an element differed by 0.01 e in the median, and by about 0.3 e at most, in perchlorates, where our DFT code's match a calculation with all the electrons."}, "notes": ["A Bader charge is not an oxidation state: in a salt it's usually smaller, and in an alloy it also counts how the atoms share the space.", "Our own script averages the atoms' charges, and gives any maximum of the density on a bond between two like atoms of a non-metal or metalloid to those atoms.", "Electrons between the atoms, as in an electride, count as an atom's unless the density has a maximum there."], "structure": {"cell": {"a": 6.917, "c": 4.35}, "sites": [["Ca", "3f", 0.419, 0, 0], ["Rh", "1a", 0, 0, 0], ["Ga", "3g", 0.7701, 0, 0.5], ["Ge", "2d", "1/3", "2/3", 0.5]], "relaxed_in": "r²SCAN", "starting_structure": "a calculated one from the Alexandria database"}, "values": {"mean_charges_e": {"Ca": 1.34, "Rh": -1.18, "Ga": -0.06, "Ge": -1.32}, "mean_basin_volumes_Å3": {"Ca": 13.5, "Rh": 24.3, "Ga": 19.4, "Ge": 28.7}}, "ground_state": {"method": "r²SCAN", "program": "our DFT code", "energy_above_hull_meV_per_atom": 56, "magnetic_order": "none"}, "run_times": {"this_property": ["Our DFT code, r²SCAN single point with Bader charges (9 atoms, 588 k-points): 32 s on 4 vCPUs (AMD EPYC)."]}}